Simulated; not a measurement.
{"formula": "CoSnAs", "space_group": "Pmn2_1", "property": "plasma frequency and Fermi velocity", "method": {"name": "r²SCAN", "program": "The DFT code and BoltzTraP2 26.3.1", "known_error": "In our tests on 28 metals, its plasma frequencies missed the measured ones by 13% in the median and were mostly too high, most of all in the magnets Fe and FeSn, at 1.7 and 2.6 times the measured."}, "notes": ["BoltzTraP2 interpolated the bands from 512 irreducible k-points. The sums over the Fermi surface are at 300 K, without spin–orbit coupling. The plasma frequency is Drude's, unscreened. All electrons are taken to have one mean free path λ, which isn't calculated. Correlations that make electrons heavier are left out.", "These are the figures of the magnetic order that is given, and can change much with that order.", "The remaining notes are on the crystal's structure and ground state.", "r²SCAN puts the magnetic metals Cr, Fe and Co too low in energy beside many of their compounds, so one that has been made can seem unstable, most of all where that element is among its competing phases. r²SCAN puts grey tin, the reference for Sn, about 0.1 eV per atom too far below white tin, the metal (against the real difference in Mehl et al., arXiv:2010.07168). So a metal's formation energy can be about 0.1 eV too high for each Sn atom, as our fit to measured intermetallics also finds, with a wide scatter. That changes its energy above the hull only where elemental Sn is a competing phase.", "r²SCAN can give a metal moments that are too large, or that the real one lacks, and can choose the wrong order."], "caution": "The crystal's structure or ground state is in some doubt; see the notes after the results.", "values": {"plasma_frequency_eV": 3.29, "rms_fermi_velocity_1e5_m_per_s": 3.59, "resistivity_times_mean_free_path_1e-16_ohm_m2": 17.4, "lowest_plasma_frequency_eV": 3.15, "highest_plasma_frequency_eV": 3.39, "resistivity_times_mean_free_path_along_best_axis_1e-16_ohm_m2": 16.1, "resistivity_times_mean_free_path_along_worst_axis_1e-16_ohm_m2": 18.3}, "structure": {"cell": {"a": 3.104, "b": 5.466, "c": 6.273}, "sites": [["Co", "2a", 0, 0.2093, 0], ["Sn", "2a", 0, 0.4378, 0.3634], ["As", "2a", 0, 0.056, 0.649]], "relaxed_in": "r²SCAN", "starting_structure": "a calculated one from the Alexandria database"}, "ground_state": {"method": "r²SCAN", "program": "dft", "energy_above_hull_meV_per_atom": 86, "magnetic_order": "antiferromagnetic", "kind_of_order_is_decided_in_this_method": false}, "notes_on_the_results": {"notes": ["The plasma frequency is 3.39 eV along a, 3.31 along b and 3.15 along c, with a root mean square of 3.29. On their own k-mesh, these sums have 0.57 states per eV and atom at the Fermi level.", "The resistivity times λ is 16.1 × 10⁻¹⁶ Ω m² along a, 17.9 along c and 18.3 along b, with a harmonic mean of 17.4.", "The remaining notes are on the crystal's structure and ground state.", "Another structure of this formula, one from Alexandria in space group P2_1/c, lies 20 meV per atom below the crystal.", "The magnetic order is undecided, since the lowest states are too close to rank with confidence."]}, "run_times": {"this_property": ["r²SCAN single point with band energies, 3 runs (6 atoms, 840 k-points, spin-polarised): from 22 s (bands at 512 k-points) to 44 s (bands at 320 k-points) on 16 vCPUs, summing to 1.8 min.", "BoltzTraP2, band interpolation and Boltzmann transport, 2 runs (6 atoms, 6 bands): 6 s (186 irreducible k-points) and 7 s (512 irreducible k-points) on 4 vCPUs (AMD EPYC).", "Together these used 29 vCPU-minutes."]}}